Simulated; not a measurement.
{"formula": "BiAuOSe", "space_group": "P2_1", "property": "Bader charges", "method": {"name": "r²SCAN, with Bader's analysis of the density", "program": "our DFT code", "known_error": "In our tests on over 100 crystals, our DFT code's and VASP's mean charges of an element differed by 0.01 e in the median, and by about 0.3 e at most, in perchlorates, where our DFT code's match a calculation with all the electrons."}, "notes": ["Sites are numbered by element in the order of the structure's list, and are given only where an element's atoms differ by 0.05 e or more.", "A Bader charge is not an oxidation state: in a salt it's usually smaller, and in an alloy it also counts how the atoms share the space.", "Our own script averages the atoms' charges, and gives any maximum of the density on a bond between two like atoms of a non-metal or metalloid to those atoms.", "The values leave out spin–orbit coupling.", "The remaining notes are on the crystal's structure and ground state.", "Without spin–orbit coupling, the gap in r²SCAN of a compound of Pb, Bi or Po can be far wider than the real one, as it is in PbTe and Bi₂Te₃.", "With spin–orbit coupling a gap in r²SCAN is usually too narrow, so it needn't be nearer the real one than the gap without."], "values": {"mean_charges_e": {"Bi": 1.73, "Au": -0.02, "O": -1.23, "Se": -0.48}, "charges_of_unlike_sites_e": {"Bi1": 1.66, "Bi2": 1.81, "Au1": 0.05, "Au2": -0.1, "Se1": -0.55, "Se2": -0.41}, "mean_basin_volumes_Å3": {"Bi": 19.9, "Au": 28.5, "O": 13.6, "Se": 28.3}}, "structure": {"cell": {"a": 5.781, "b": 5.786, "c": 10.839, "beta": 94.32}, "sites": [["Bi", "2a", -0.0299, 0, 0.1237], ["Bi", "2a", 0.486, 0.9988, 0.8953], ["Au", "2a", 0.1318, 0.4917, 0.4926], ["Au", "2a", 0.351, 0.2193, 0.3097], ["O", "2a", 0.2589, 0.2623, 0.9938], ["O", "2a", 0.2631, 0.7389, 0.9888], ["Se", "2a", 0.0273, 0.5031, 0.2693], ["Se", "2a", 0.3542, 0.4261, 0.6892]], "relaxed_in": "r²SCAN", "starting_structure": "a calculated one from the Open Quantum Materials Database"}, "ground_state": {"method": "r²SCAN", "program": "our DFT code", "energy_above_hull_meV_per_atom": 78, "magnetic_order": "none"}, "run_times": {"this_property": ["Our DFT code, r²SCAN single point with Bader charges (16 atoms, 120 k-points): 26 s on 16 vCPUs (AMD EPYC)."]}}